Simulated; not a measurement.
{"formula": "Bi3MnSe6", "space_group": "R3", "property": "magnetic ground state among collinear orders", "method": {"name": "r²SCAN+rVV10", "program": "dft", "known_error": "On metals of V to Ni other than oxides and halides in our tests, it told rightly whether a magnet has a net moment or is an antiferromagnet in 82 of 96, made strong magnets' net moments 14% too large on average, and gave moments to 13 of 22 that have no magnetic order. Its competing phases and elements may have used any of our builds. Put on one zero, their energies agreed within 0.13 meV per atom in nine of ten, but about one magnetic run in fifty ended in another state."}, "notes": ["The moments are spins alone, and a site's is that within a sphere whose radius is about 0.4 of its atom's shortest bond.", "A label such as Bi2 counts that element's sites, in the structure's order.", "The values with spin–orbit coupling rest on a further run, with no atom moved and the spins started along c. All the others leave it out.", "The polarisation is averaged over about 0.1 eV.", "In our tests, without rVV10, r²SCAN made most magnetic metals' net moments too large, a few by over half. A weak moment can be several times too large, and even a large one may not be real.", "Without a U, r²SCAN+rVV10 can turn an insulating sulfide or selenide with moments into a metal, as r²SCAN did GaV₄S₈ in our tests, though most such metals had no gap in HSE06 either."], "caution": "Some of these results are doubtful; see the notes after them.", "structure": {"cell": {"a": 7.137, "c": 18.988}, "sites": [["Bi", "3a", 0, 0, 0], ["Bi", "3a", 0, 0, 0.1991], ["Bi", "3a", 0, 0, 0.4889], ["Mn", "3a", 0, 0, 0.6903], ["Se", "9b", 0.006, 0.3813, 0.4286], ["Se", "9b", 0.0608, 0.6859, 0.2692]], "relaxed_in": "r²SCAN+rVV10", "starting_structure": "a calculated one from the Alexandria database"}, "values": {"magnetic_order": "ferromagnetic", "kind_of_order_is_decided_in_this_method": true, "net_moment_μB_per_formula_unit": 4.0, "magnetisation_T": 0.17, "site_moments_μB": {"Bi2": 0.03, "Mn": 3.97, "Se1": -0.04, "Se2": -0.05}, "spin_polarisation_at_fermi_level_percent": 96, "whole_band_gap_of_the_insulating_spin_eV": 1.47, "with_spin_orbit": {"sizes_of_spin_moments_μB": {"Mn": 3.96}, "net_spin_moment_μB_per_formula_unit": 3.97}, "without_it_on_the_same_k_points": {"sizes_of_spin_moments_μB": {"Mn": 3.97}, "net_spin_moment_μB_per_formula_unit": 4.0}, "list_of_orders": [{"order": "parallel spins", "energy_meV_per_magnetic_atom": 0}, {"order": "spins opposed in 2/3 of the Mn–Mn pairs at 7.14 Å and 2/3 at 7.55 Å", "energy_meV_per_magnetic_atom": 21}, {"order": "spins opposed in none of the Mn–Mn pairs at 7.14 Å and half at 7.55 Å", "energy_meV_per_magnetic_atom": 29}, {"order": "spins opposed in none of the Mn–Mn pairs at 7.14 Å and all at 7.55 Å", "energy_meV_per_magnetic_atom": 49}]}, "ground_state": {"method": "r²SCAN+rVV10", "program": "dft", "energy_above_hull_meV_per_atom": 100}, "notes_on_the_results": {"notes": ["By their coarse meshes of k-points, the list's energies can be several meV off.", "This is the lowest state found from seven collinear starts. The list's distances and energies, per Mn, are from rougher runs with fewer k-points, on the structure relaxed from parallel spins. With the two compared states relaxed and with the full k-points, the best other state lies 19.4 meV per Mn higher. The list leaves out further states, from +76 up.", "The Mn ions lie on a symmetry axis and, by a rough count from the net moment, may have their d level partly filled. Uniform strains that split it led to no clearly lower state, but no run started from a Jahn–Teller distortion that alternates from ion to ion. So r²SCAN+rVV10 could have missed a gap that needs such a distortion, or an order of the orbitals or charges.", "It is a half-metal, with its gap in the minority spin."]}}